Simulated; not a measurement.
{"formula": "Sn2PoS6", "space_group": "P-31m", "property": "effective masses", "method": {"name": "r²SCAN+rVV10 without spin–orbit coupling or phonons, as the bare bands' conductivity masses, averaged over each edge's carriers at 300 K", "program": "The DFT code and BoltzTraP2 26.3.1", "known_error": "Without spin–orbit coupling, masses in compounds of Tl, Pb, Bi, Po or At can be far off, and in our tests on two lead chalcogenides were about four times the measured ones or more."}, "notes": ["A carrier's mass is the harmonic mean over directions.", "The distance to the next band is the least at one k-point, among the states within 0.1 eV of the edge.", "Spin–orbit coupling on its heavy atoms can change the masses markedly.", "Coordinates of k are in the reciprocal axes of the conventional cell.", "The remaining notes are on the crystal's structure and ground state.", "Nearly all the compounds of Po from which the hull is built are copies of like elements' compounds, so a missing competing phase is likelier than usual.", "Without spin–orbit coupling, the gap in r²SCAN+rVV10 of a compound of Pb, Bi or Po can be far wider than the real one, as it is in PbTe and Bi₂Te₃.", "With spin–orbit coupling a gap in r²SCAN+rVV10 is usually too narrow, so it needn't be nearer the real one than the gap without."], "values": {"electron_mass_mₑ": 0.64, "electron_masses_by_direction_mₑ": {"in the ab plane": 0.55, "along c": 0.93}, "electron_density_of_states_mass_mₑ": 1.6, "effective_density_of_conduction_states_at_300_K_per_cm3": 5e+19, "conduction_bottom_at": "near k = (0.64, −0.28, 0.33)", "distance_to_the_next_conduction_band_eV": 0.0, "hole_mass_mₑ": 1.4, "hole_masses_by_direction_mₑ": {"in the ab plane": 1.6, "along c": 1.2}, "hole_density_of_states_mass_mₑ": 2.6, "effective_density_of_valence_states_at_300_K_per_cm3": 1e+20, "valence_top_at": "near k = (0.07, 0.01, 0.5)", "distance_to_the_next_valence_band_eV": 0.61}, "structure": {"cell": {"a": 6.496, "c": 6.013}, "sites": [["Sn", "2c", "1/3", "2/3", 0], ["Po", "1a", 0, 0, 0], ["S", "6k", 0.3522, 0, 0.2481]], "relaxed_in": "r²SCAN+rVV10", "starting_structure": "a guess, made by putting other elements into another crystal's structure, with its cell estimated from like compounds, by learned potentials and a fit to DFT's volumes"}, "ground_state": {"method": "r²SCAN+rVV10", "program": "dft", "energy_above_hull_meV_per_atom": 0, "magnetic_order": "none"}, "run_times": {"this_property": ["r²SCAN+rVV10 single point with band energies, 3 runs (9 atoms, 4×4×4 k-mesh): from 9 s (bands at 2 k-points) to 16 s (bands at 44 k-points) on 4 vCPUs (Intel Xeon), summing to 39 s.", "r²SCAN+rVV10 single point with band energies, 4 runs (9 atoms, 4×4×4 k-mesh): from 10 s (bands at 320 k-points) to 25 s (bands at 267 k-points) on 16 vCPUs (Intel Xeon), summing to 68 s.", "BoltzTraP2, band interpolation and Boltzmann transport (9 atoms, 4 bands, 581 irreducible k-points): 22 s on 4 vCPUs (AMD EPYC).", "Together these used 22 vCPU-minutes."]}}